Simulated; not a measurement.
{"formula": "Sn4As3", "space_group": "R-3m", "property": "relaxed structure and ground state", "method": {"name": "optB86b-vdW", "program": "VASP 6.6.1", "in_general": "The crystal is relaxed with density functional theory in VASP, a plane-wave PAW code, using optB86b-vdW, a nonlocal van der Waals functional, with spin. DFT starts from a learned potential's guess (PET-MAD or PET-OMat) where that lies near the starting structure, and from the starting structure too where the guess goes far. A few collinear magnetic orders are tried wherever a moment survives, and the relaxation keeps the starting symmetry unless such an order lowers it. All this is at 0 K, for perfectly ordered crystals, without zero-point energy, spin–orbit coupling or a Hubbard U. VASP gives the energies, forces and stresses, and our own optimiser moves the atoms and the cell, with the stress corrected for the finite cutoff."}, "structure": {"cell": {"a": 4.117, "c": 36.315}, "sites": [["Sn", "6c", 0, 0, 0.1356], ["Sn", "6c", 0, 0, 0.2889], ["As", "3a", 0, 0, 0], ["As", "6c", 0, 0, 0.4295]], "relaxed_in": "optB86b-vdW", "starting_structure": "a calculated one from the Materials Project", "before_relaxation": {"space_group": "R-3m", "cell": {"a": 4.113, "c": 36.492}, "sites": [["Sn", "6c", 0, 0, 0.1352], ["Sn", "6c", 0, 0, 0.2891], ["As", "3a", 0, 0, 0], ["As", "6c", 0, 0, 0.43]]}}, "values": {"volume_Å3_per_atom": 25.39, "density_g_per_cm3": 6.54, "formation_energy_eV_per_atom": -0.1, "band_gap_eV": 0.0, "magnetic_order": "none"}, "measured": ["Measured at an unlisted temperature: a = 4.083 Å and c = 36.002 Å (Philosophical Magazine, Serie 7 20, 913, 1935; COD 1010003). Cells that old were often given in kX units, and so may be 0.2% too short. The relaxed volume is 2.6% larger. Only the cell is compared, since that entry's coordinates are uncertain."], "notes_on_the_results": {"notes": ["Relaxed Sn₄As₃: space group R-3m, 7 atoms in the primitive cell, 25.39 Å³ per atom, 6.54 g/cm³", "Neighbours: Sn1 has 3 As at 2.78 Å and 3 Sn at 3.28 Å. Sn2 has 6 As (3 at 2.87 and 3 at 3.03 Å) [SnAs₆ octahedron]. As1 has 6 Sn at 2.87 Å. As2 has 6 Sn (3 at 2.78 and 3 at 3.03 Å).", "Formation energy: −0.100 eV per atom, from white Sn (space group I4_1/amd; optB86b-vdW puts this form 23 meV per atom lower than grey Sn) and grey As (space group R-3m).", "Magnetism: no moments survive from a start with parallel spins.", "Band gap (optB86b-vdW): none, so it is a metal. The density of states at the Fermi level, averaged over about 0.1 eV, is 0.35 per eV per atom."]}, "run_times": {"this_calculation": ["The learned potential PET-MAD, first guess at the structure, which DFT may not use (7 atoms): 8 s on 4 vCPUs (AMD EPYC).", "VASP, optB86b-vdW single point (7 atoms, 49 k-points, spin-polarised, light settings): 46 s on 16 vCPUs (AMD EPYC).", "The learned potential PET-OMat, finite-difference Hessian to precondition DFT's relaxation, 2 runs (7 atoms): 10 to 11 s each on 4 vCPUs (AMD EPYC).", "VASP, optB86b-vdW relaxation, 2 runs (7 atoms, 6 steps): 3.9 min (98 k-points) and 6.8 min (338 k-points) on 16 vCPUs.", "VASP, optB86b-vdW single point with band energies (7 atoms, 338 k-points, bands at 94 k-points): 2.1 min on 16 vCPUs (Intel Xeon).", "Together these used 3.7 vCPU-hours."]}}